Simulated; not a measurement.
{"formula": "AuZn", "space_group": "P2_13", "property": "orbital make-up of the electronic states", "method": {"name": "r²SCAN, with Löwdin's projections of the states", "program": "our DFT code", "known_error": "In our tests on 61 crystals, our DFT code and VASP agreed within 0.05 eV on a centre and 1 point on a share nine times in ten, but another choice of orbitals often changes a share by 10 to 60% of itself, and typically moves a centre by 0.1 eV, or by 0.3 for an early metal's d and 0.7 for a metal's p."}, "notes": ["Our DFT code projects the states on free atoms' orbitals, made orthogonal by Löwdin's method, and our own script averages over energy, so counts and shares are approximate.", "A shell's centre is the mean energy of the middle 80% of its filled states, over all its element's atoms, and its marks are the means around their 10% and 90% points. Its count includes its share of the bonds, so a formally empty shell has one too.", "In our tests against measurement (in arXiv:1505.05245 and arXiv:2007.11150), r²SCAN put the d states of Zn and Cd 1.6 to 3.2 eV too high.", "Energies are from the Fermi level, and states are counted down to −12 eV, or −17 for Zn 3d. A shell may have gaps between its marks, so its centre is a mean and needn't be a level. Weight in a distant band can pull a mark far out, and the centre too.", "Densities of states are of both spins, and are converged to about 5%, except beside narrow peaks and in dips. Those at the Fermi level are averaged over about 0.1 eV, so beside a steep edge they take in its tail.", "These states are calculated without spin–orbit coupling, which would split Au 5d."], "caution": "Some of these results are doubtful; see the notes after them.", "structure": {"cell": {"a": 5.026}, "sites": [["Au", "4a", 0.3482, 0.3482, 0.3482], ["Zn", "4a", 0.6538, 0.6538, 0.6538]], "relaxed_in": "r²SCAN", "starting_structure": "a calculated one from the Alexandria database"}, "values": {"filled_shells": {"Au 5d": {"electrons_per_atom": 9.8, "centre_eV": -4.99, "lower_mark_eV": -7.1, "upper_mark_eV": -3.6}, "Zn 3d": {"electrons_per_atom": 10.0, "centre_eV": -7.65, "lower_mark_eV": -8.1, "upper_mark_eV": -6.5}}, "states_at_the_fermi_level_per_eV_per_atom": 0.27, "mean_states_per_eV_per_atom_in_ranges_from_the_fermi_level": {"−1.5 to 0 eV": 0.28, "−0.3 to 0 eV": 0.31, "0 to 0.3 eV": 0.21, "0 to 1.5 eV": 0.22}, "shares_at_the_fermi_level_percent": {"Au 5d": 11, "Zn 3d": 1, "the rest": 88}, "states_at_the_fermi_level_per_eV_per_atom_of_its_element": {"Au 5d": 0.059, "Zn 3d": 0.006}}, "ground_state": {"method": "r²SCAN", "program": "our DFT code", "energy_above_hull_meV_per_atom": 0, "magnetic_order": "none"}, "notes_on_the_results": {"notes": ["Within 1.5 eV of the Fermi level the density of states, per eV and atom and averaged over about 0.1 eV, is highest (0.34) at −0.85 eV. Within 1.5 eV of the Fermi level it is lowest (0.11) at +0.55 eV.", "The rest of the states lies in shells that aren't named, such as most elements' outer s, or in no orbital, as between the atoms. At the Fermi level it is so large that the named shells are a poor description. Most metals' empty p shells aren't projected on, so their neighbours' counts and shares take in part of that weight."]}, "run_times": {"this_property": ["Our DFT code, r²SCAN single point with density of states (8 atoms, 7×7×7 k-mesh, 13×13×13 k-mesh for the density of states): 47 s on 4 vCPUs (AMD EPYC)."]}}